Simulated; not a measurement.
{"formula": "GdFe3(BO3)4", "space_group": "R32", "property": "the gap and the moments in HISS, a hybrid with two range separations", "method": {"name": "a middle-range hybrid, starting from the crystal as relaxed in r²SCAN+U (U = 2.5 eV on Fe)", "program": "dft", "run_in": "HISS", "in_general": "HISS has exact exchange only at middle range (Lucero et al., 2012). Spin–orbit coupling and zero-point motion are left out. Allowing for those, in our tests it usually beat HSE06 in main-group semiconductors above 1.5 eV (tetrahedral ones mostly within 0.3), copper and silver halides, and wide-gap ionic crystals, though there it stays too narrow. Narrower gaps were too wide, and transition-metal oxides' by up to 3 eV. The DFT code gives the levels and the moments, and our own scripts find the band edges among them.", "caveats": ["The authors of HISS fitted its three parameters partly to the band gaps of a small set of solids, and this crystal may have been among them."]}, "notes": ["The DFT code calculated the crystal as relaxed in r²SCAN+U, with no atom moved and in its magnetic order, in HISS, which has exact exchange only at middle range, on PBE: at most 36%, where two electrons are 0.8 Å apart, and none where they meet or are far apart."], "values": {"band_gap_by_HISS_in_eV": 4.79, "excess_of_the_least_direct_gap_over_the_band_gap_by_HISS_in_eV": 0}, "structure": {"cell": {"a": 9.578, "c": 7.6}, "sites": [["Gd", "3a", 0, 0, 0], ["Fe", "9d", 0.5488, 0, 0], ["B", "3b", 0, 0, 0.5], ["B", "9e", 0.4489, 0, 0.5], ["O", "9e", 0.5923, 0, 0.5], ["O", "9e", 0.8562, 0, 0.5], ["O", "18f", 0.0237, 0.2112, 0.1826]], "relaxed_in": "r²SCAN+U (U = 2.5 eV on Fe)", "starting_structure": "a measured one from the Crystallography Open Database"}, "notes_on_the_results": {"notes": ["Band gap (HISS): 4.79 eV, direct. That is in the zone of the magnetic cell, which is twice as large as the crystal's primitive cell and folds its bands. r²SCAN+U's own gap is 2.67 eV, and its least direct gap is 2.69 eV.", "Moments in HISS: Gd 6.90 (6.90 before), Fe 4.14 (4.04 before) μB, with a net moment of 0.00 μB per formula unit."]}, "run_times": {"this_calculation": ["HISS single point with band energies (40 atoms, 3×3×3 k-mesh, bands at 3 k-points, spin-polarised): 8.0 min on 16 vCPUs (AMD EPYC)."]}}